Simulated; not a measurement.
{"formula": "SbAsTe3", "space_group": "Pnma", "property": "relaxed structure and formation energy", "method": {"name": "r²SCAN+rVV10", "program": "dft", "known_error": "On layered crystals in our tests, it missed measured formation enthalpies by 0.08 eV per atom and volumes by 1.9% on average. Its competing phases and elements may have used any of our builds. Put on one zero, their energies agreed within 0.13 meV per atom in nine of ten, but about one magnetic run in fifty ended in another state."}, "notes": ["The values with spin–orbit coupling rest on a further run, with no atom moved. All the others leave it out.", "The hull is built from a list of measured and predicted phases of these elements, in the same method. Most of those were relaxed by a learned potential and then loosely by DFT, which in a few left the potential's cell as it was.", "A label such as Te1 counts that element's sites, in the structure's order.", "The formation energy is relative to rhombohedral Sb, grey As and trigonal Te.", "Without spin–orbit coupling, a narrow gap in r²SCAN+rVV10 of a compound of Sb, Te, Hg or Tl can be too wide as well as too narrow.", "With spin–orbit coupling a gap in r²SCAN+rVV10 is usually too narrow, so it needn't be nearer the real one than the gap without."], "caution": "Some of these results are doubtful; see the notes after them.", "structure": {"cell": {"a": 11.629, "b": 4.144, "c": 13.36}, "sites": [["Sb", "4c", 0.1664, 0.25, 0.0345], ["As", "4c", 0.0434, 0.25, 0.6205], ["Te", "4c", 0.1413, 0.25, 0.442], ["Te", "4c", 0.3241, 0.25, 0.2055], ["Te", "4c", 0.464, 0.25, 0.6371]], "relaxed_in": "r²SCAN+rVV10", "before_relaxation": {"source": "a calculated one from the Alexandria database", "space_group": "Pnma", "cell": {"a": 11.425, "b": 4.208, "c": 14.052}, "sites": [["Sb", "4c", 0.1625, 0.25, 0.0384], ["As", "4c", 0.0422, 0.25, 0.6196], ["Te", "4c", 0.1453, 0.25, 0.4495], ["Te", "4c", 0.3261, 0.25, 0.203], ["Te", "4c", 0.4739, 0.25, 0.6355]]}}, "values": {"formation_energy_eV_per_atom": -0.037, "energy_above_hull_meV_per_atom": 31, "cohesive_energy_eV_per_atom": 2.71, "band_gap_eV": 0.49, "gap_is_direct": false, "least_direct_gap_eV": 0.6, "density_g_per_cm3": 5.98, "volume_Å3_per_atom": 32.19, "magnetic_order": "none", "formation_energy_with_spin_orbit_eV_per_atom": -0.03, "band_gap_with_spin_orbit_eV": 0.38, "least_direct_gap_with_spin_orbit_eV": 0.44, "dimensions_of_bonding": 2, "is_polar": false, "nearest_neighbours_Å": {"As–Te": 2.64, "Sb–Te": 2.91}, "neighbours": {"Sb": "6 Te (2 at 2.91, 1 at 2.93 and 3 at 3.29 Å)", "As": "5 Te (1 at 2.64, 2 at 2.82 and 2 at 3.10 Å)", "Te1": "3 As (1 at 2.64 and 2 at 3.10 Å) and 2 Sb at 3.29 Å", "Te2": "2 As at 2.82 Å and 1 Sb at 2.93 Å", "Te3": "3 Sb (2 at 2.91 and 1 at 3.29 Å, the nearest two 91° apart)"}, "lowest_mixture_of_other_formulas": [{"formula": "As2Te3", "space_group": "C2/m", "share_of_atoms": 0.5, "formation_energy_eV_per_atom": -0.007, "structure_is_from": "the Materials Project"}, {"formula": "Sb2Te3", "space_group": "R-3m", "share_of_atoms": 0.5, "formation_energy_eV_per_atom": -0.128, "structure_is_from": "the Materials Project"}], "energy_above_that_mixture_meV_per_atom": 31}, "notes_on_the_results": {"notes": ["DFT reaches this structure both by itself and after a learned potential has taken the relaxation's first steps. No distortion of lower symmetry was looked for, except any that an order of spins or orbitals brings, so the crystal may be unstable against one.", "With a gap as narrow as this crystal's, r²SCAN+rVV10 can put the wrong valley lowest, as it does in Ge.", "Through its 3 As, Te1 shares edges with 3 Te, and corners with 6 Te (Te–As–Te 84 to 168°). Through its 2 As, Te2 shares an edge with 1 Te, and corners with 6 Te (Te–As–Te 95 to 168°). That count leaves out Sb.", "The strongest bonds, judged by their lengths, form layers, and the shortest contact between those is As–Te at 3.37 Å.", "Another structure of this formula, one from Alexandria in space group Pnma too, whose strongest bonds, judged by their lengths, form chains, lies 20 meV per atom below the crystal. That structure has a formation energy of −0.057 eV per atom and 31.7 Å³ per atom, and is listed with 20 atoms in its primitive cell. On its own mesh of k-points, that structure's gap is 0.8 eV in r²SCAN+rVV10 (a full calculation, which looks between those k-points, may find it up to 1 eV narrower, or closed).", "No moments survive from a start with parallel spins.", "The band gap is indirect, from a point near k = (0.28, 0, 0) to a point near k = (0.37, 0, 0.38). At their nearest, the two edges' k-points lie 0.19 Å⁻¹ apart. The least direct gap lies at a point near k = (0.29, 0, 0.05). Here k is in the reciprocal axes of the conventional cell.", "Spin–orbit coupling changes the gap by at most a third, and on average narrows the direct gaps by under a third of the least one, so the bands are taken not to be inverted by it. Its band edges weren't searched for again with spin–orbit coupling, so its gap with that may be too wide."]}, "run_times": {"relaxation_and_ground_state": ["The learned potential PET-MAD, first guess at the structure, which DFT may not use (20 atoms): 19 s on 4 vCPUs (AMD EPYC).", "r²SCAN+rVV10 single point, 3 runs (20 atoms): from 21 s (20 k-points) to 39 s (12 k-points, spin-polarised) on 4 vCPUs (AMD EPYC), summing to 95 s.", "r²SCAN+rVV10 relaxation, 5 runs (20 atoms): from 19 s (12 k-points, 9 steps) to 42 s (72 k-points, 8 steps) on 16 vCPUs (AMD EPYC), summing to 2.6 min.", "r²SCAN+rVV10 single point with band energies, 5 runs (20 atoms, 40 k-points): from 12 s (bands at 10 k-points) to 38 s (bands at 76 k-points) on 16 vCPUs (AMD EPYC), summing to 1.9 min.", "r²SCAN+rVV10+SOC single point with band energies (20 atoms, 20 k-points, bands at 16 k-points): 39 s on 16 vCPUs (AMD EPYC).", "Together these used 90 vCPU-minutes."]}}